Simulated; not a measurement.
{"formula": "Y12Ni6Sn", "space_group": "Im-3", "property": "Bader charges", "method": {"name": "r²SCAN, with Bader's analysis of the density", "program": "our DFT code", "known_error": "In our tests on over 100 crystals, our DFT code's and VASP's mean charges of an element differed by 0.01 e in the median, and by about 0.3 e at most, in perchlorates, where our DFT code's match a calculation with all the electrons."}, "notes": ["A Bader charge is not an oxidation state: in a salt it's usually smaller, and in an alloy it also counts how the atoms share the space.", "Our own script averages the atoms' charges, and gives any maximum of the density on a bond between two like atoms of a non-metal or metalloid to those atoms.", "Electrons between the atoms, as in an electride, count as an atom's unless the density has a maximum there.", "The values leave out spin–orbit coupling."], "caution": "The crystal's structure or ground state is in some doubt; see the notes after the results.", "values": {"mean_charges_e": {"Y": 1.26, "Ni": -1.88, "Sn": -2.43}, "mean_basin_volumes_Å3": {"Y": 20.1, "Ni": 26.2, "Sn": 48.2}, "electrons_outside_the_atoms_per_formula_unit": 1.36}, "structure": {"cell": {"a": 9.735}, "sites": [["Y", "24g", 0, 0.189, 0.3045], ["Ni", "12e", 0.1203, 0, 0.5], ["Sn", "2a", 0, 0, 0]], "relaxed_in": "r²SCAN", "starting_structure": "a calculated one from the Materials Cloud three-dimensional crystals database, as copied in the data set Massive Atomic Diversity"}, "ground_state": {"method": "r²SCAN", "program": "our DFT code", "energy_above_hull_meV_per_atom": 0, "magnetic_order": "ferromagnetic"}, "notes_on_the_results": {"notes": ["The density has maxima away from the nuclei, whose 1.36 electrons per formula unit belong to no atom.", "The basins leave out 3% of the cell, where the density is under 0.001 electrons per bohr³ or belongs to no atom.", "The remaining notes are on the crystal's structure and ground state.", "DFT often gives a metal weak moments that the real one lacks, so this one's may not be real."]}, "run_times": {"this_property": ["Our DFT code, r²SCAN single point with Bader charges (19 atoms, 6×6×6 k-mesh, spin-polarised): 33 s on 16 vCPUs (AMD EPYC)."]}}